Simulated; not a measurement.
{"formula": "AgInS2", "space_group": "I-42d", "property": "an insulator's gap by self-consistent GW, the same whatever the starting functional", "method": {"name": "QSGW, starting from the crystal as relaxed in r²SCAN", "program": "VASP 6.6.1; our DFT code", "as_run": ["QSGW, by VASP on top of our DFT code's G₀W₀, on the structure that r²SCAN relaxed in our DFT code, without spin–orbit coupling or phonons. Starting from HSE06, the levels and orbitals are iterated in both G and the screening."], "by_quantity": ["band gap, least direct gap: QSGW"], "in_general": "Quasiparticle self-consistent GW iterates the levels and orbitals until they reproduce themselves, so it doesn't depend on the starting functional. Its screening lacks the attraction between electrons and holes and is too weak, so its gaps were 0.55 eV wider than measured ones on average over 154 crystals (Großmann and colleagues, 2025). Spin–orbit coupling and phonons, which both narrow gaps, are left out. Our DFT code calculates the first step and VASP the further cycles. Our own scripts extrapolate the first step in plane waves and k-points, add the cycles' change, corrected for their coarse mesh, and interpolate onto denser bands."}, "notes": ["QSGW, by VASP on top of our DFT code's G₀W₀, on the structure that r²SCAN relaxed in our DFT code, without spin–orbit coupling or phonons. Starting from HSE06, the levels and orbitals are iterated in both G and the screening."], "values": {"band_gap_by_QSGW_in_eV": 2.05, "least_direct_gap_by_QSGW_in_eV": 2.05}, "structure": {"cell": {"a": 5.897, "c": 11.328}, "sites": [["Ag", "4a", 0, 0, 0], ["In", "4b", 0, 0, 0.5], ["S", "8d", 0.2618, 0.25, 0.125]], "relaxed_in": "r²SCAN", "starting_structure": "a measured one from the Crystallography Open Database"}, "notes_on_the_results": {"notes": ["Band gap by QSGW: 2.05 eV, direct, at Γ.", "Between the two edge states HSE06 gives a gap of 1.47 eV, one step of GW from it gives 1.78 and QSGW gives 2.05.", "Spin–orbit coupling changes r²SCAN's gap by under 0.02 eV, which isn't included."], "on_the_method": {"caveats": ["The numerical error is about ±0.15 eV, its largest part from the cycles' basis."], "uncertainty_of_the_calculation": {"band gap": "0.15 eV"}}}, "run_times": {"this_calculation": ["Our DFT code, G₀W₀@HSE06 quasiparticle energies with their ground state (8 atoms, 32 k-points, 491 bands, 100 eV screening cutoff): 2.2 min on 4 vCPUs (Intel Xeon).", "Our DFT code, G₀W₀@HSE06 quasiparticle energies with their ground state (8 atoms, 4×4×4 k-mesh, 491 bands, 100 eV screening cutoff): 53 s on 16 vCPUs (AMD EPYC).", "Our DFT code, G₀W₀@r²SCAN quasiparticle energies with their ground state, 4 runs (8 atoms, 4 k-points): from 16 s (491 bands, 100 eV screening cutoff) to 1.9 min (1,927 bands, 260 eV screening cutoff) on 4 vCPUs (Intel Xeon), summing to 3.3 min.", "Our DFT code, r²SCAN single point with band energies (8 atoms, 147 k-points, bands at 10 k-points): 13 s on 4 vCPUs (Intel Xeon).", "Our DFT code, r²SCAN+SOC single point with band energies (8 atoms, 75 k-points, with a search for the band edges over many further k-points): 31 s on 16 vCPUs (Intel Xeon)."]}}